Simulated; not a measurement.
{"formula": "AgBi2TaO6", "space_group": "P2_1/c", "property": "relaxed structure and formation energy", "method": {"name": "r²SCAN", "program": "dft", "known_error": "On oxides and halides in our tests, it missed measured formation enthalpies by 0.07 eV per atom and volumes by 1% on average. Its competing phases and elements may have used any of our builds. Put on one zero, their energies agreed within 0.13 meV per atom in nine of ten, but about one magnetic run in fifty ended in another state."}, "notes": ["The values with spin–orbit coupling rest on a further run, with no atom moved. All the others leave it out. In our tests on four compounds of Pb, formation energies lay 0.12 eV per atom below measured enthalpies on average without the coupling, and 0.03 below with it.", "The hull is built from a list of measured and predicted phases of these elements, in the same method. Most of those were relaxed by a learned potential and then loosely by DFT, which in a few left the potential's cell as it was.", "In our tests the cohesive energies of 22 transition metals missed by 0.4 eV per atom on average, and a compound carries its elements' errors in proportion.", "Without spin–orbit coupling, which lowers free atoms of Tl, Pb, Bi and Po, the cohesive energy is too high.", "A label such as O1 counts that element's sites, in the structure's order.", "The formation energy is relative to fcc Ag, rhombohedral Bi, bcc Ta and O₂ molecules.", "Our list of phases has no other structure of this formula, so none was compared.", "r²SCAN puts Cu's and Ag's filled d levels too high, so such a compound's gap is typically 0.8 to 1.5 eV too narrow, and can close.", "With spin–orbit coupling a gap in r²SCAN is usually too narrow, so it needn't be nearer the real one than the gap without."], "values": {"formation_energy_eV_per_atom": -1.757, "energy_above_hull_meV_per_atom": 51, "cohesive_energy_eV_per_atom": 5.0, "band_gap_eV": 2.34, "gap_is_direct": false, "least_direct_gap_eV": 2.85, "density_g_per_cm3": 9.03, "volume_Å3_per_atom": 14.76, "magnetic_order": "none", "formation_energy_with_spin_orbit_eV_per_atom": -1.663, "band_gap_with_spin_orbit_eV": 2.17, "least_direct_gap_with_spin_orbit_eV": 2.61, "dimensions_of_bonding": 3, "is_polar": false, "nearest_neighbours_Å": {"Ta–O": 1.95, "Bi–O": 2.08, "Ag–O": 2.21}, "neighbours": {"Ag": "4 O (2 at 2.21 and 2 at 2.73 Å, the nearest two 180° apart) and 2 Bi at 3.21 Å [AgO₄ square, uneven bonds, angles 75 to 105°; 2 more O at 3.06 Å]", "Bi": "6 O (4 at 2.08 to 2.47 and 2 at 2.80 to 2.84 Å) and 1 Ag at 3.21 Å [1 more O at 3.27 Å]", "Ta": "6 O (2 at 1.95, 2 at 2.01 and 2 at 2.02 Å) [TaO₆ octahedron]", "O1": "1 Ta at 2.01 Å, 1 Ag at 2.21 Å and 2 Bi at 2.29 and 2.80 Å", "O2": "1 Ta at 1.95 Å and 2 Bi at 2.08 and 2.84 Å", "O3": "1 Ta at 2.02 Å, 2 Bi at 2.17 and 2.47 Å and 1 Ag at 2.73 Å"}, "shortest_distances_of_other_pairs_Å": {"Bi–Ta": 3.58, "Bi–Bi": 3.84, "Ag–Ta": 3.89}, "lowest_mixture_of_other_formulas": [{"formula": "Bi4Ta2O11", "space_group": "P-1", "share_of_atoms": 0.68, "formation_energy_eV_per_atom": -2.099, "structure_is_from": "the Materials Project"}, {"formula": "Ag5BiO4", "space_group": "P2_1/c", "share_of_atoms": 0.2, "formation_energy_eV_per_atom": -0.448, "structure_is_from": "the Materials Project"}, {"formula": "BiTaO4", "space_group": "Pnna", "share_of_atoms": 0.12, "formation_energy_eV_per_atom": -2.427, "structure_is_from": "the Materials Project"}], "energy_above_that_mixture_meV_per_atom": 51}, "structure": {"cell": {"a": 5.742, "b": 5.26, "c": 11.191, "beta": 119.12}, "sites": [["Ag", "2a", 0, 0, 0], ["Bi", "4e", 0.2071, 0.0449, 0.7182], ["Ta", "2d", 0.5, 0, 0.5], ["O", "4e", 0.1573, 0.1953, 0.4232], ["O", "4e", 0.3015, 0.7636, 0.8653], ["O", "4e", 0.4164, 0.6732, 0.1356]], "relaxed_in": "r²SCAN", "before_relaxation": {"source": "a calculated one from the Alexandria database", "space_group": "P2_1/c", "cell": {"a": 5.759, "b": 5.572, "c": 11.103, "beta": 119.53}, "sites": [["Ag", "2a", 0, 0, 0], ["Bi", "4e", 0.205, 0.0214, 0.716], ["Ta", "2d", 0.5, 0, 0.5], ["O", "4e", 0.1676, 0.1889, 0.4508], ["O", "4e", 0.2604, 0.7416, 0.8626], ["O", "4e", 0.4582, 0.6713, 0.1502]]}}, "notes_on_the_results": {"notes": ["DFT reaches this structure both by itself and after a learned potential has taken the relaxation's first steps. No distortion of lower symmetry was looked for, except any that an order of spins or orbitals brings, so the crystal may be unstable against one.", "Through its 4 O, Ag shares edges with 2 Bi, and corners with 4 Bi and 4 Ta. Through its 6 O, Bi shares edges with 1 Ag, 2 Bi and 2 Ta, and corners with 2 Ag, 2 Bi (Bi–O–Bi 122°) and 2 Ta. Through its 6 O, Ta shares edges with 4 Bi, and corners with 4 Ag and 4 Bi.", "No moments survive from a start with parallel spins.", "The band gap is indirect, from the zone-boundary point k = (0, 0.5, 0.5) to Γ. The least direct gap lies at a point near k = (0.05, 0, 0.02). Here k is in the reciprocal axes of the conventional cell."]}, "run_times": {"relaxation_and_ground_state": ["The learned potential PET-MAD, first guess at the structure, which DFT may not use (20 atoms): 15 s on 4 vCPUs (Intel Xeon).", "r²SCAN single point, 3 runs (20 atoms): from 11 s (24 k-points) to 22 s (36 k-points, spin-polarised) on 4 vCPUs (AMD EPYC), summing to 54 s.", "r²SCAN single point (20 atoms, 128 k-points): 10 s on 16 vCPUs (AMD EPYC).", "r²SCAN relaxation (20 atoms, 36 k-points, 8 steps): 14 s on 16 vCPUs (AMD EPYC).", "r²SCAN relaxation (20 atoms, 18 k-points, 8 steps): 24 s on 4 vCPUs (AMD EPYC).", "r²SCAN single point with band energies (20 atoms, 36 k-points, bands at 91 k-points): 15 s on 16 vCPUs (AMD EPYC).", "r²SCAN single point with band energies, 2 runs (20 atoms, 36 k-points): 15 s (bands at 11 k-points) and 18 s (bands at 21 k-points) on 4 vCPUs (AMD EPYC).", "r²SCAN+SOC single point with band energies, 2 runs (20 atoms, 24 k-points): 14 s (bands at 14 k-points) and 14 s (with a search for the band edges over many further k-points) on 16 vCPUs (AMD EPYC).", "Together these used 26 vCPU-minutes."]}}